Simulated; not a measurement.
{"formula": "Fr2FeS2", "space_group": "Ibam", "property": "magnetocrystalline anisotropy and orbital moments", "method": {"name": "r²SCAN with spin–orbit coupling, by second variation with a local stand-in for r²SCAN's exchange–correlation kernel in the spins' response", "program": "dft", "known_error": "On insulators with first-row d³ or high-spin d⁵ ions in our tests, it missed the measured anisotropy by up to 0.35 meV per magnetic atom."}, "notes": ["These values belong to the calculated collinear order, which may well not be the real one, and another order would have others.", "Orbital moments are means over a site's atoms, within atomic spheres, in second variation, and positive where parallel to the atom's spin.", "With so heavy an element, second variation can be a third off a self-consistent result.", "The finest k-mesh has 384 points, with 179 empty bands and a smearing of 0.05 eV.", "The anisotropy is for 0 K, and includes the dipolar energy. We haven't tested the orbital moments against measurements.", "The remaining notes are on the crystal's structure and ground state.", "Nearly all the compounds of Fr from which the hull is built are copies of like elements' compounds, so a missing competing phase is likelier than usual.", "r²SCAN's large moments can open a gap in a chalcogenide or pnictide of Fe, Co or Ni that is really a metal, as FeSe is, though a real gap may also be over twice as wide.", "r²SCAN+rVV10 can choose the wrong magnetic order, or give one to a crystal that really has none.", "r²SCAN puts the magnetic metals Cr, Fe and Co too low in energy beside many of their compounds, so this crystal's energy above the hull may be too high."], "caution": "Some of these results are doubtful; see the notes after them.", "structure": {"cell": {"a": 7.419, "b": 14.098, "c": 6.217}, "sites": [["Fr", "8j", 0.1659, 0.3476, 0], ["Fe", "4a", 0, 0, 0.25], ["S", "8j", 0.1682, 0.0896, 0]], "relaxed_in": "r²SCAN+rVV10", "starting_structure": "a guess, made by putting other elements into another crystal's structure, with its cell estimated from like compounds, by learned potentials and a fit to DFT's volumes"}, "values": {"anisotropy_constant_MJ_per_m3": 0.02, "anisotropy_energy_meV_per_magnetic_atom": 0.02, "easy_axis": "b", "hard_axis": "c", "direction_is_clear_of_the_known_error": false, "spin_magnetisation_T": 0.29, "orbital_moments_μB": {"spins along b": {"Fe": 0.055}, "spins along a": {"Fe": 0.055}}}, "ground_state": {"method": "r²SCAN+rVV10", "program": "dft", "energy_above_hull_meV_per_atom": 24, "magnetic_order": "ferromagnetic", "kind_of_order_is_decided_in_this_method": false}, "notes_on_the_results": {"notes": ["Spin–orbit coupling is added to the collinear state by second variation. In r²SCAN the spin moments within atomic spheres are Fe 3.33, S 0.13 μB. Without spin–orbit coupling, and on a rough k-mesh, the gap is about 1.0 eV.", "The easiest direction comes out as b. Spins along a cost 0.0201 meV per magnetic atom more, and along c, the hardest, 0.0677. The barrier between the first two is K = 0.0198 MJ/m³, to within about 0.0003 from the k-points and their smearing. K is less than semilocal functionals usually miss by in an insulator, so which direction is easier isn't settled.", "In meV per magnetic atom, the energy along a less that along b is made of +0.0217 from spin–orbit coupling in second variation and −0.0016 from the dipolar fields of every atom's moment, an anion's too (without a sample's shape). Half the change in each element's spin–orbit energy is Fr +0.0156, Fe +0.0153, S −0.0102. That splits what two elements cause together equally between them, and would add up to the first part if second order were exact.", "The anisotropy field 2|K|/M would be 0.173 T and the hardness 0.55, but no field, magnetic hardness or energy product is given as a value, since K's sign isn't settled.", "The remaining notes are on the crystal's structure and ground state.", "The magnetic order is undecided, since the lowest states are too close to rank with confidence.", "The gap depends on the order: in r²SCAN+rVV10 and on the same k-points, another state, with opposed spins and no net moment, has a gap that is 0.09 eV wider."]}, "run_times": {"this_property": ["r²SCAN single point with force-theorem magnetic anisotropy (10 atoms, 48 k-points, spin-polarised): 2.0 min on 4 vCPUs (Intel Xeon).", "r²SCAN single point with force-theorem magnetic anisotropy (10 atoms, 48 k-points, 384-point k-mesh for the non-self-consistent bands, spin-polarised): 2.1 min on 16 vCPUs (Intel Xeon).", "pymatgen, Ewald sums of magnetic dipoles: 1 s on 4 vCPUs (AMD EPYC).", "Together these used 42 vCPU-minutes."]}}